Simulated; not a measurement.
{"formula": "NaCuHf2Se5", "space_group": "Cmcm", "property": "relaxed structure and formation energy", "method": {"name": "r²SCAN", "program": "dft", "known_error": "On compounds other than oxides and halides in our tests, it missed measured formation enthalpies by 0.06 eV per atom and volumes by 1.6% on average. Its competing phases and elements may have used any of our builds. Put on one zero, their energies agreed within 0.13 meV per atom in nine of ten, but about one magnetic run in fifty ended in another state."}, "notes": ["A learned potential took the relaxation's first steps, and DFT finished it. No distortion of lower symmetry was looked for, except any that an order of spins or orbitals brings, so the crystal may be unstable against one.", "The values with spin–orbit coupling rest on a further run, with no atom moved. All the others leave it out.", "The hull is built from a list of measured and predicted phases of these elements, in the same method. Most of those were relaxed by a learned potential and then loosely by DFT, which in a few left the potential's cell as it was.", "In our tests the cohesive energies of 22 transition metals missed by 0.4 eV per atom on average, and a compound carries its elements' errors in proportion.", "A label such as Se1 counts that element's sites, in the structure's order.", "The formation energy is relative to bcc Na, fcc Cu, hcp Hf and trigonal Se.", "Our list of phases has no other structure of this formula, so none was compared.", "r²SCAN puts Cu's and Ag's filled d levels too high, so such a compound's gap is typically 0.6 to 1.1 eV too narrow, and can close."], "structure": {"cell": {"a": 3.795, "b": 13.787, "c": 16.299}, "sites": [["Na", "4c", 0, 0.0292, 0.25], ["Cu", "4c", 0, 0.3159, 0.25], ["Hf", "8f", 0, 0.2127, 0.599], ["Se", "4c", 0, 0.7038, 0.25], ["Se", "8f", 0, 0.1576, 0.0586], ["Se", "8f", 0, 0.4181, 0.1307]], "relaxed_in": "r²SCAN", "before_relaxation": {"source": "a measured one from the Crystallography Open Database", "space_group": "Cmcm", "cell": {"a": 3.782, "b": 13.566, "c": 16.207}, "sites": [["Na", "4c", 0, 0.036, 0.25], ["Cu", "4c", 0, 0.3234, 0.25], ["Hf", "8f", 0, 0.209, 0.5981], ["Se", "4c", 0, 0.7085, 0.25], ["Se", "8f", 0, 0.1574, 0.0607], ["Se", "8f", 0, 0.4242, 0.127]]}}, "values": {"formation_energy_eV_per_atom": -1.343, "energy_above_hull_meV_per_atom": 0, "cohesive_energy_eV_per_atom": 4.71, "band_gap_eV": 0.81, "gap_is_direct": false, "least_direct_gap_eV": 0.82, "density_g_per_cm3": 6.53, "volume_Å3_per_atom": 23.69, "magnetic_order": "none", "formation_energy_with_spin_orbit_eV_per_atom": -1.34, "band_gap_with_spin_orbit_eV": 0.76, "least_direct_gap_with_spin_orbit_eV": 0.78, "dimensions_of_bonding": 3, "is_polar": false, "nearest_neighbours_Å": {"Cu–Se": 2.4, "Hf–Se": 2.67, "Na–Se": 3.07}, "neighbours": {"Na": "8 Se (2 at 3.07, 4 at 3.12 and 2 at 3.59 Å) and 2 Cu at 3.50 Å", "Cu": "4 Se (2 at 2.40 and 2 at 2.45 Å) and 4 Hf at 3.13 Å [CuSe₄ tetrahedron, angles 102 to 112°]", "Hf": "6 Se at 2.67 to 2.72 Å and 2 Cu at 3.13 Å [HfSe₆ octahedron, angles 87 to 96°]", "Se1": "2 Cu at 2.45 Å (102° apart), 2 Hf at 2.72 Å and 2 Na at 3.07 Å", "Se2": "3 Hf (1 at 2.68 and 2 at 2.69 Å) and 1 Na at 3.59 Å", "Se3": "1 Cu at 2.40 Å, 2 Hf at 2.67 Å and 2 Na at 3.12 Å"}, "shortest_distances_of_other_pairs_Å": {"Na–Na": 3.8, "Cu–Cu": 3.8, "Hf–Hf": 3.8}, "lowest_mixture_of_other_formulas": [{"formula": "NaCuHfSe3", "space_group": "Pnma", "share_of_atoms": 0.667, "formation_energy_eV_per_atom": -1.23, "structure_is_from": "the Materials Project"}, {"formula": "HfSe2", "space_group": "P-3m1", "share_of_atoms": 0.333, "formation_energy_eV_per_atom": -1.554, "structure_is_from": "the Materials Project"}], "energy_above_that_mixture_meV_per_atom": -4}, "measured": ["Measured at an unlisted temperature: a = 3.782 Å, b = 13.566 Å and c = 16.207 Å (Kolb and Klepp, Solid State Sciences 5, 1027, 2003; COD 1533985). The relaxed volume is 2.6% larger. In the measured cell, the relaxed fractional coordinates put every atom within 0.11 Å of its measured place.", "Measured: volume 23.10 Å³/atom (diffraction)."], "notes_on_the_results": {"notes": ["Through its 8 Se, Na shares faces with 2 Na, edges with 3 Cu and 6 Hf, and corners with 2 Cu and 6 Hf. Through its 4 Se, Cu shares edges with 3 Na and 4 Hf, and corners with 2 Na and 2 Cu (Cu–Se–Cu 102°). Through its 6 Se, Hf shares edges with 3 Na, 2 Cu and 4 Hf, and corners with 3 Na and 1 Hf (Hf–Se–Hf 130°).", "The relaxed crystal is itself among the listed phases, one from the Materials Project, and the Materials Project or the COD lists a sample in its space group.", "No moments survive from a start with parallel spins.", "The band gap is indirect, from Γ to the zone-boundary point k = (0, 1, 0). The least direct gap lies at Γ. Here k is in the reciprocal axes of the conventional cell."]}, "run_times": {"relaxation_and_ground_state": ["r²SCAN single point, 4 runs (18 atoms): from 31 s (24 k-points, spin-polarised) to 45 s (160 k-points) on 4 vCPUs (Intel Xeon), summing to 2.5 min.", "r²SCAN relaxation (18 atoms, 54 k-points, 6 steps): 27 s on 16 vCPUs (AMD EPYC).", "r²SCAN single point with band energies, 2 runs (18 atoms, 54 k-points): 26 s (bands at 9 k-points) and 1.9 min (bands at 84 k-points) on 4 vCPUs.", "r²SCAN+SOC single point with band energies (18 atoms, 40 k-points, bands at 11 k-points): 2.8 min on 4 vCPUs (Intel Xeon Platinum 8488C).", "Together these used 38 vCPU-minutes."]}}